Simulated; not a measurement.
{"formula": "LaMgAl", "space_group": "P6_3mc", "property": "relaxed structure and formation energy", "method": {"name": "r²SCAN", "program": "dft", "known_error": "On alloys and other crystals with few anions or none in our tests, it missed measured formation enthalpies by 0.05 eV per atom and volumes by 1.5% on average. Its competing phases and elements may have used any of our builds. Put on one zero, their energies agreed within 0.13 meV per atom in nine of ten, but about one magnetic run in fifty ended in another state."}, "notes": ["A learned potential took the relaxation's first steps, and DFT finished it. No distortion of lower symmetry was looked for, except any that an order of spins or orbitals brings, so the crystal may be unstable against one.", "The hull is built from a list of measured and predicted phases of these elements, in the same method. Most of those were relaxed by a learned potential and then loosely by DFT, which in a few left the potential's cell as it was.", "The states at the Fermi level are averaged over about 0.1 eV.", "The formation energy is relative to double hcp La, hcp Mg and fcc Al."], "values": {"formation_energy_eV_per_atom": -0.304, "energy_above_hull_meV_per_atom": 48, "cohesive_energy_eV_per_atom": 3.38, "band_gap_eV": 0.0, "states_at_fermi_level_per_eV_per_atom": 0.19, "unenhanced_sommerfeld_coefficient_mJ_per_K2_per_mol_of_atoms": 0.45, "density_g_per_cm3": 3.87, "volume_Å3_per_atom": 27.19, "magnetic_order": "none", "dimensions_of_bonding": 3, "is_polar": true, "nearest_neighbours_Å": {"Mg–Al": 2.88, "La–Al": 3.29}, "neighbours": {"La": "6 Al (3 at 3.29 and 3 at 3.61 Å), 6 Mg (3 at 3.33 and 3 at 3.57 Å) and 2 La at 3.89 Å", "Mg": "4 Al (3 at 2.88 and 1 at 3.40 Å) and 6 La (3 at 3.33 and 3 at 3.57 Å)", "Al": "4 Mg (3 at 2.88 and 1 at 3.40 Å) and 6 La (3 at 3.29 and 3 at 3.61 Å)"}, "lowest_mixture_of_other_formulas": [{"formula": "LaMg3", "space_group": "Fm-3m", "share_of_atoms": 0.444, "formation_energy_eV_per_atom": -0.152, "structure_is_from": "the Materials Project"}, {"formula": "LaAl2", "space_group": "Fd-3m", "share_of_atoms": 0.333, "formation_energy_eV_per_atom": -0.541, "structure_is_from": "the Materials Project"}, {"formula": "LaAl", "space_group": "Cmcm", "share_of_atoms": 0.222, "formation_energy_eV_per_atom": -0.466, "structure_is_from": "the Materials Project"}], "energy_above_that_mixture_meV_per_atom": 48}, "structure": {"cell": {"a": 4.923, "c": 7.774}, "sites": [["La", "2a", 0, 0, 0], ["Mg", "2b", "1/3", "2/3", 0.2229], ["Al", "2b", "1/3", "2/3", 0.786]], "relaxed_in": "r²SCAN", "before_relaxation": {"source": "a calculated one from the Alexandria database", "space_group": "P6_3mc", "cell": {"a": 4.932, "c": 7.655}, "sites": [["La", "2a", 0, 0, 0], ["Mg", "2b", "1/3", "2/3", 0.2264], ["Al", "2b", "1/3", "2/3", 0.7824]]}}, "notes_on_the_results": {"notes": ["Another structure of this formula, one built by analogy with a form of YMgAl, in space group P-62m, lies 39 meV per atom below the crystal. That structure has a formation energy of −0.343 eV per atom and 26.9 Å³ per atom, and is listed with 9 atoms in its primitive cell. On its own mesh of k-points, that structure's gap is zero in r²SCAN.", "No lower state came from starting with parallel or opposed spins.", "It has no gap, as the valence and conduction bands overlap, by at least 0.42 eV."]}, "run_times": {"relaxation_and_ground_state": ["The learned potential PET-MAD, first guess at the structure, which DFT may not use (6 atoms): 8 s on 4 vCPUs (AMD EPYC).", "r²SCAN single point, 12 runs: from 5 s (6 atoms, 245 k-points, light settings) to 34 s (12 atoms, 120 k-points, spin-polarised, light settings) on 4 vCPUs, summing to 3.1 min.", "r²SCAN relaxation (6 atoms, 320 k-points, 6 steps): 15 s on 4 vCPUs (Intel Xeon).", "r²SCAN single point with band energies, 3 runs (6 atoms, 320 k-points): from 10 s (bands at 6 k-points) to 14 s (bands at 21 k-points) on 4 vCPUs (Intel Xeon), summing to 37 s.", "r²SCAN single point with band energies (6 atoms, 320 k-points, bands at 359 k-points): 7 s on 16 vCPUs (AMD EPYC).", "Together these used 18 vCPU-minutes."]}}